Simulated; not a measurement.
{"formula": "Zr2IrGe", "space_group": "P2_1/m", "property": "relaxed structure and formation energy", "method": {"name": "r²SCAN", "program": "dft", "known_error": "On alloys and other crystals with few anions or none in our tests, it missed measured formation enthalpies by 0.05 eV per atom and volumes by 1.5% on average. Its competing phases and elements may have used any of our builds. Put on one zero, their energies agreed within 0.13 meV per atom in nine of ten, but about one magnetic run in fifty ended in another state."}, "notes": ["A learned potential took the relaxation's first steps, and DFT finished it. No distortion of lower symmetry was looked for, except any that an order of spins or orbitals brings, so the crystal may be unstable against one.", "The values with spin–orbit coupling rest on a further run, with no atom moved. All the others leave it out.", "The hull is built from a list of measured and predicted phases of these elements, in the same method. Most of those were relaxed by a learned potential and then loosely by DFT, which in a few left the potential's cell as it was.", "In our tests the cohesive energies of 22 transition metals missed by 0.4 eV per atom on average, and a compound carries its elements' errors in proportion.", "The states at the Fermi level are averaged over about 0.1 eV.", "A label such as Zr1 counts that element's sites, in the structure's order.", "The formation energy is relative to ω-Zr (lower in r²SCAN than its usual form), fcc Ir and diamond Ge.", "Our list of phases has no other structure of this formula, so none was compared."], "structure": {"cell": {"a": 5.447, "b": 3.982, "c": 7.605, "beta": 111.3}, "sites": [["Zr", "2e", 0.2047, 0.25, 0.4389], ["Zr", "2e", 0.2254, 0.25, 0.9136], ["Ir", "2e", 0.6627, 0.25, 0.2897], ["Ge", "2e", 0.6776, 0.25, 0.7934]], "relaxed_in": "r²SCAN", "before_relaxation": {"source": "a calculated one from the Alexandria database", "space_group": "P2_1/m", "cell": {"a": 5.492, "b": 4.017, "c": 7.548, "beta": 111.08}, "sites": [["Zr", "2e", 0.203, 0.25, 0.4367], ["Zr", "2e", 0.2223, 0.25, 0.9145], ["Ir", "2e", 0.6612, 0.25, 0.2926], ["Ge", "2e", 0.6763, 0.25, 0.7937]]}}, "values": {"formation_energy_eV_per_atom": -0.925, "energy_above_hull_meV_per_atom": 23, "cohesive_energy_eV_per_atom": 6.52, "band_gap_eV": 0.0, "states_at_fermi_level_per_eV_per_atom": 0.82, "unenhanced_sommerfeld_coefficient_mJ_per_K2_per_mol_of_atoms": 1.93, "density_g_per_cm3": 9.67, "volume_Å3_per_atom": 19.21, "magnetic_order": "none", "formation_energy_with_spin_orbit_eV_per_atom": -0.928, "band_gap_with_spin_orbit_eV": 0.0, "states_at_fermi_level_with_spin_orbit_per_eV_per_atom": 0.75, "dimensions_of_bonding": 3, "is_polar": false, "nearest_neighbours_Å": {"Ir–Ge": 2.64, "Zr–Ir": 2.72}, "neighbours": {"Zr1": "4 Ir (1 at 2.75, 2 at 2.77 and 1 at 3.09 Å), 3 Ge (2 at 2.88 and 1 at 2.98 Å) and 7 Zr at 3.36 to 3.61 Å", "Zr2": "3 Ir (2 at 2.72 and 1 at 2.98 Å), 4 Ge (1 at 2.78, 2 at 2.89 and 1 at 2.92 Å) and 7 Zr at 3.43 to 3.75 Å", "Ir": "2 Ge at 2.64 Å and 7 Zr at 2.72 to 3.09 Å", "Ge": "2 Ir at 2.64 Å and 7 Zr at 2.78 to 2.98 Å"}, "shortest_distances_of_other_pairs_Å": {"Ir–Ir": 3.98, "Ge–Ge": 3.98}, "lowest_mixture_of_other_formulas": [{"formula": "Zr5Ge4", "space_group": "P4_12_12", "share_of_atoms": 0.45, "formation_energy_eV_per_atom": -0.921, "structure_is_from": "the Materials Project"}, {"formula": "ZrIr", "space_group": "Cmcm", "share_of_atoms": 0.4, "formation_energy_eV_per_atom": -0.972, "structure_is_from": "the Materials Project"}, {"formula": "ZrIrGe", "space_group": "Pnma", "share_of_atoms": 0.15, "formation_energy_eV_per_atom": -0.968, "structure_is_from": "the Materials Project"}], "energy_above_that_mixture_meV_per_atom": 23}, "notes_on_the_results": {"notes": ["No lower state came from starting with parallel or opposed spins."]}, "run_times": {"relaxation_and_ground_state": ["The learned potential PET-MAD, first guess at the structure, which DFT may not use (8 atoms): 9 s on 4 vCPUs (AMD EPYC).", "r²SCAN single point, 9 runs (8 atoms): from 11 s (240 k-points, light settings) to 36 s (240 k-points, spin-polarised, light settings) on 4 vCPUs (AMD EPYC), summing to 3.3 min.", "r²SCAN single point, 3 runs: from 11 s (8 atoms, 616 k-points) to 13 s (16 atoms, 120 k-points, spin-polarised, light settings) on 16 vCPUs (AMD EPYC), summing to 36 s.", "r²SCAN relaxation (8 atoms, 240 k-points, 6 steps): 11 s on 16 vCPUs (AMD EPYC).", "r²SCAN single point with band energies (8 atoms, 300 k-points, bands at 416 k-points): 12 s on 16 vCPUs (AMD EPYC).", "r²SCAN single point with density of states (8 atoms, 120 k-points, 960-point k-mesh for the density of states): 12 s on 16 vCPUs (AMD EPYC).", "r²SCAN+SOC single point with density of states (8 atoms, 120 k-points, 960-point k-mesh for the density of states): 31 s on 16 vCPUs (AMD EPYC).", "Together these used 41 vCPU-minutes."]}}